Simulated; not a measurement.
{"material": "amorphous SiO₂/largely crystalline HfO₂ with an oxide layer of Ga, at 3.6×10¹⁴ cations/cm²", "family": "thinner and thicker dipole layers between amorphous silica and largely crystalline hafnia", "design": {"dopant": "Ga", "codopant": null, "share": 50, "cations": 4}, "added_cations_1e14_per_cm2": {"Ga": 3.63}, "method": "Learned potentials made this structure. NEP89 quenched the two films, and PET-MAD relaxed them, and then, with every mass set to 25 u, melted the middle of the stack at 5000 K, held it at 3200 K for 4.5 ps, cooled it to 1400 K in 9 ps and then to 100 K, and relaxed it. r²SCAN at 500 eV (PAW, Γ point, dipole correction) then relaxed it for up to 12 steps, towards 0.12 eV/Å. Atoms tagged 0 stayed where the potentials put them, and those tagged 2 moved as one body. The undoped stacks' and crystalline oxides' values were calculated beforehand in the DFT code, with the same PAW files. A threshold shift is the vacuum step of a blank, which is the same stack with a layer of HfO₂, less this stack's. The blank's layer has as many cations as this one. What HSE06 adds to the blank is taken from a blank with eight. No cell was tested for whether bonds still join the silica to the hafnia.", "check_against_measurements": "At this dose the method failed its check. With La, Al and Y, mean shifts from the blank were 0.165 V off, where predicting no shift gives 0.166, though the three came out in the measured order. From the stack with no layer, which wasn't the check's zero, they were 0.05 V off. The measured values were interpolated or scaled from other doses, and the other elements and quantities are unchecked at this one. No measured shift was compared for Ga.", "limits": "There is no silicon channel, gate metal or fixed charge, and the layer was put at the interface by hand. The potentials have no explicit long-range electrostatics. PET-MAD's energies favour large dipoles more than r²SCAN's do, so it probably exaggerates differences between layers. The slab's free faces can set its gap. The melt's height is fixed by an assumed volume for each oxide, which the added thickness mostly repeats.", "note": "This is one small glass. Its step scatters from glass to glass by 0.6 to 1.2 V, depending on the layer, so only the mean of many is a prediction. A state's shares are as the DFT code divides it among the atoms, and another division would give other shares.", "zero_of_the_shifts": "The blank only adds HfO₂ to HfO₂, which should shift nothing, yet its vacuum step lies 0.21 ± 0.05 V from that of the stack with no layer, for an unknown cause. So the zero of these shifts is unsure by about that much, and those from the blank were mostly more negative than the measured ones.", "threshold_shift_of_all_cells_V": {"mean": 0.1, "standard_error": 0.074, "cells": 126, "mean_from_the_stack_with_no_layer": 0.311}, "r2SCAN": {"vacuum_step_hafnia_less_silica_eV": -0.374, "slab_gap_eV": 3.592, "highest_filled_state_shares": {"O": 0.96, "Si": 0.0, "Hf": 0.04, "Ga": 0.0}, "lowest_empty_state_shares": {"O": 0.48, "Si": 0.03, "Hf": 0.41, "Ga": 0.07}, "threshold_shift_V": -1.169, "largest_force_left_eV_per_angstrom": 0.046, "dopants": {"Ga": {"effective_coordination_number": 3.79, "oxygen_bond_angstrom": 1.84, "share_of_its_oxygens_on_Si": 0.47, "share_of_its_oxygens_on_Hf": 0.53}}, "Si_O_Si_bridges": 40, "oxygens_on_one_Si": 15, "O_O_bonds": 0}, "structure_from_the_learned_potentials": {"cell_angstrom": [10.5, 10.5, 28.0], "elements": "O Si Si Si O O O Si O O O O O O O Si O O Si Si O O Si O O Si O O Si O Si O Si O Si O O O Si O O O O O Si Si O O O Si O O O O Si O O Si O O O O O Si O Si O Si Si Si O O O O O Hf O Hf O O Hf Hf Hf Hf Hf O O O Hf O O O O Hf O Hf O O O O O O O O O O O O O Hf O Hf Hf O Hf Hf O O O O Hf Hf O O O Hf O O Hf O Hf Hf Hf O O O Hf O O O O Hf O O Ga O O Ga O Ga O Ga O O", "tags": "1110101001101010110001001000111010000111111011110110101010000101001110101111211111112121212222212212122212221221222111112111222111222211221221211111111111", "positions_angstrom": [[4.497, 8.44, 16.208], [7.025, 8.109, 10.522], [0.444, 10.332, 11.354], [6.634, 8.382, 7.693], [6.156, 9.281, 14.371], [3.826, 2.789, 9.008], [6.861, 8.648, 12.056], [9.465, 2.589, 8.46], [0.504, 2.255, 7.996], [8.567, 4.986, 13.821], [0.233, 8.907, 10.736], [0.215, 10.23, 7.954], [8.546, 7.49, 10.528], [9.564, 5.928, 6.273], [5.912, 6.925, 10.442], [0.152, 10.073, 6.318], [0.405, 2.644, 12.172], [6.183, 3.387, 14.025], [8.408, 1.641, 6.024], [4.251, 2.934, 7.468], [5.741, 6.997, 7.694], [6.156, 6.573, 13.827], [5.97, 5.375, 7.615], [7.142, 5.053, 6.552], [7.106, 4.915, 11.557], [5.689, 0.572, 6.286], [8.088, 7.968, 7.149], [10.138, 7.206, 8.583], [9.554, 2.078, 11.551], [1.885, 4.181, 10.303], [5.947, 5.313, 10.503], [8.391, 1.663, 7.658], [3.403, 3.512, 10.402], [6.766, 9.087, 9.135], [2.854, 0.858, 6.331], [1.548, 0.157, 5.659], [4.211, 0.313, 5.616], [1.198, 0.74, 10.208], [10.128, 7.528, 10.144], [3.661, 4.903, 14.51], [4.497, 4.668, 10.81], [9.486, 0.475, 11.701], [3.409, 2.341, 11.508], [4.683, 4.481, 7.168], [9.02, 8.824, 15.412], [2.282, 5.622, 14.106], [0.526, 1.445, 14.958], [9.239, 2.418, 10.028], [3.076, 2.492, 6.406], [7.111, 2.119, 13.488], [0.751, 6.546, 10.729], [6.43, 4.784, 9.051], [9.798, 4.74, 11.436], [9.149, 4.119, 8.064], [8.467, 4.563, 12.298], [2.651, 0.53, 7.942], [1.745, 5.124, 12.669], [9.586, 7.378, 7.05], [9.504, 0.503, 5.625], [8.792, 3.213, 5.625], [6.974, 1.133, 5.435], [6.287, 1.173, 12.5], [6.045, 9.573, 6.78], [6.846, 8.007, 13.608], [5.433, 1.809, 7.322], [8.686, 4.574, 6.57], [8.015, 1.501, 14.623], [0.901, 10.475, 14.479], [0.927, 5.062, 11.296], [1.196, 0.878, 8.575], [8.296, 2.827, 12.395], [10.424, 8.464, 6.153], [9.638, 5.574, 17.84], [4.794, 7.616, 18.814], [6.594, 1.4, 17.197], [6.495, 3.422, 18.243], [10.15, 1.266, 20.75], [0.971, 6.34, 17.0], [2.09, 9.804, 15.3], [1.405, 4.508, 17.554], [4.369, 3.084, 15.124], [8.503, 1.561, 16.59], [10.268, 3.713, 18.506], [5.804, 10.23, 16.291], [6.65, 5.044, 22.138], [10.059, 2.895, 16.691], [4.901, 8.996, 22.503], [7.62, 3.73, 16.458], [4.902, 7.628, 21.032], [4.79, 2.477, 18.904], [3.146, 3.794, 20.553], [6.65, 6.512, 20.744], [10.153, 3.794, 20.556], [10.15, 5.043, 22.141], [3.148, 1.265, 20.747], [7.03, 5.086, 15.077], [4.897, 3.747, 22.503], [1.403, 8.993, 22.504], [2.952, 6.751, 17.103], [10.149, 6.513, 20.748], [4.327, 10.384, 17.797], [1.402, 3.746, 22.515], [1.399, 0.936, 22.565], [8.4, 0.94, 22.564], [8.59, 7.921, 18.877], [8.396, 6.191, 22.562], [6.657, 3.792, 20.555], [4.901, 0.938, 22.557], [1.247, 7.684, 18.68], [4.9, 2.378, 21.032], [6.657, 9.042, 20.549], [1.318, 3.124, 15.805], [1.399, 7.628, 21.03], [1.399, 6.19, 22.562], [8.401, 7.63, 21.03], [5.027, 6.437, 17.206], [5.173, 4.425, 16.503], [6.474, 5.444, 18.449], [6.963, 6.698, 16.392], [1.322, 2.367, 18.951], [10.15, 10.29, 22.136], [3.165, 8.681, 18.151], [3.05, 2.455, 16.662], [7.898, 9.75, 16.19], [3.152, 6.514, 20.748], [6.652, 10.293, 22.134], [10.152, 9.042, 20.548], [8.394, 2.764, 18.806], [3.06, 1.416, 18.414], [10.01, 8.072, 16.534], [1.399, 2.381, 21.039], [8.402, 2.382, 21.037], [3.149, 10.289, 22.134], [8.405, 3.748, 22.514], [1.788, 10.195, 18.365], [10.034, 9.648, 14.454], [3.149, 5.042, 22.139], [6.654, 1.264, 20.745], [8.328, 7.866, 14.297], [4.902, 6.19, 22.565], [8.403, 8.996, 22.506], [10.23, 9.201, 18.45], [3.149, 9.041, 20.548], [3.815, 9.409, 13.036], [3.348, 8.624, 14.615], [1.089, 5.104, 15.156], [4.961, 1.015, 14.971], [5.185, 10.487, 13.278], [1.326, 0.121, 12.763], [8.004, 6.459, 17.972], [9.6, 0.365, 17.756], [2.043, 2.005, 12.591], [2.273, 7.197, 14.325], [2.613, 2.623, 14.183]]}, "structure_after_r2SCAN": {"cell_angstrom": [10.5, 10.5, 28.0], "elements": "O Si Si Si O O O Si O O O O O O O Si O O Si Si O O Si O O Si O O Si O Si O Si O Si O O O Si O O O O O Si Si O O O Si O O O O Si O O Si O O O O O Si O Si O Si Si Si O O O O O Hf O Hf O O Hf Hf Hf Hf Hf O O O Hf O O O O Hf O Hf O O O O O O O O O O O O O Hf O Hf Hf O Hf Hf O O O O Hf Hf O O O Hf O O Hf O Hf Hf Hf O O O Hf O O O O Hf O O Ga O O Ga O Ga O Ga O O", "tags": "1110101001101010110001001000111010000111111011110110101010000101001110101111211111112121212222212212122212221221222111112111222111222211221221211111111111", "positions_angstrom": [[4.442, 8.564, 16.083], [7.016, 8.118, 10.506], [0.405, 10.362, 11.355], [6.634, 8.382, 7.693], [6.078, 9.437, 14.269], [3.826, 2.789, 9.008], [6.84, 8.75, 11.987], [9.465, 2.589, 8.46], [0.504, 2.255, 7.996], [8.554, 5.108, 13.782], [0.177, 8.931, 10.752], [0.215, 10.23, 7.954], [8.529, 7.473, 10.522], [9.564, 5.928, 6.273], [5.901, 6.935, 10.441], [0.152, 10.073, 6.318], [0.398, 2.667, 12.136], [6.147, 3.516, 13.967], [8.408, 1.641, 6.024], [4.251, 2.934, 7.468], [5.741, 6.997, 7.694], [6.105, 6.706, 13.723], [5.97, 5.375, 7.615], [7.142, 5.053, 6.552], [7.107, 4.936, 11.538], [5.689, 0.572, 6.286], [8.088, 7.968, 7.149], [10.138, 7.206, 8.583], [9.532, 2.117, 11.547], [1.887, 4.2, 10.252], [5.937, 5.323, 10.501], [8.391, 1.663, 7.658], [3.392, 3.512, 10.399], [6.766, 9.087, 9.135], [2.854, 0.858, 6.331], [1.548, 0.157, 5.659], [4.211, 0.313, 5.616], [1.178, 0.739, 10.198], [10.117, 7.541, 10.147], [3.664, 5.086, 14.515], [4.494, 4.662, 10.806], [9.448, 0.515, 11.689], [3.37, 2.335, 11.494], [4.683, 4.481, 7.168], [8.899, 8.98, 15.38], [2.299, 5.769, 13.994], [0.638, 1.553, 14.917], [9.214, 2.44, 10.021], [3.076, 2.492, 6.406], [7.076, 2.249, 13.447], [0.764, 6.579, 10.723], [6.43, 4.784, 9.051], [9.804, 4.775, 11.396], [9.149, 4.119, 8.064], [8.481, 4.634, 12.273], [2.651, 0.53, 7.942], [1.75, 5.087, 12.63], [9.586, 7.378, 7.05], [9.504, 0.503, 5.625], [8.792, 3.213, 5.625], [6.974, 1.133, 5.435], [6.286, 1.322, 12.421], [6.045, 9.573, 6.78], [6.78, 8.149, 13.544], [5.433, 1.809, 7.322], [8.686, 4.574, 6.57], [7.947, 1.617, 14.601], [0.851, 10.545, 14.482], [0.939, 5.08, 11.258], [1.196, 0.878, 8.575], [8.312, 2.91, 12.4], [10.424, 8.464, 6.153], [9.495, 5.718, 17.754], [4.62, 7.751, 18.69], [6.434, 1.592, 17.089], [6.346, 3.602, 18.164], [10.011, 1.43, 20.646], [0.83, 6.503, 16.938], [1.985, 9.749, 15.281], [1.284, 4.672, 17.47], [4.314, 3.216, 15.089], [8.382, 1.753, 16.576], [10.144, 3.856, 18.399], [5.704, 10.386, 16.217], [6.511, 5.209, 22.035], [9.98, 3.044, 16.555], [4.762, 9.161, 22.399], [7.546, 3.902, 16.389], [4.762, 7.793, 20.929], [4.655, 2.632, 18.809], [3.007, 3.958, 20.449], [6.511, 6.676, 20.64], [10.014, 3.958, 20.452], [10.01, 5.207, 22.038], [3.009, 1.429, 20.644], [6.975, 5.229, 14.995], [4.758, 3.912, 22.4], [1.264, 9.157, 22.401], [2.804, 6.952, 16.918], [10.01, 6.677, 20.645], [4.184, 10.537, 17.672], [1.263, 3.911, 22.412], [1.26, 1.1, 22.462], [8.261, 1.104, 22.46], [8.455, 8.084, 18.782], [8.257, 6.355, 22.458], [6.518, 3.956, 20.452], [4.762, 1.102, 22.454], [1.13, 7.826, 18.593], [4.762, 2.543, 20.928], [6.518, 9.206, 20.446], [1.253, 3.33, 15.718], [1.26, 7.792, 20.926], [1.26, 6.354, 22.459], [8.262, 7.794, 20.927], [4.894, 6.59, 17.089], [5.084, 4.528, 16.482], [6.339, 5.624, 18.36], [6.848, 6.84, 16.292], [1.193, 2.523, 18.843], [10.011, 10.454, 22.032], [3.026, 8.837, 17.989], [2.946, 2.622, 16.596], [7.753, 9.854, 16.166], [3.013, 6.678, 20.644], [6.513, 10.458, 22.031], [10.013, 9.207, 20.445], [8.27, 2.903, 18.681], [2.932, 1.573, 18.333], [9.897, 8.213, 16.468], [1.26, 2.545, 20.935], [8.263, 2.547, 20.933], [3.01, 10.454, 22.031], [8.266, 3.912, 22.41], [1.641, 10.34, 18.266], [9.91, 9.858, 14.473], [3.01, 5.206, 22.036], [6.515, 1.428, 20.641], [8.26, 8.019, 14.237], [4.763, 6.354, 22.462], [8.264, 9.161, 22.402], [10.124, 9.367, 18.373], [3.01, 9.206, 20.444], [3.733, 9.667, 12.942], [3.329, 8.741, 14.464], [1.086, 5.369, 15.077], [4.874, 1.165, 14.868], [5.142, 10.676, 13.181], [1.265, 0.15, 12.768], [7.871, 6.623, 17.888], [9.482, 0.525, 17.675], [2.018, 2.026, 12.617], [2.371, 7.342, 13.875], [2.586, 2.858, 14.105]]}, "run_times": ["melt and quench of 2 cells with the learned potential PET-MAD, 64 runs (154 atoms): 1,950 to 4,652 s each on 4 vCPUs (AMD EPYC, Intel Xeon).", "r²SCAN relaxation, 128 runs (154 atoms): 86 to 663 s each on 16 vCPUs (AMD EPYC, Intel Xeon).", "HSE06 single point, 4 runs (154 atoms): 330 to 685 s each on 16 vCPUs (AMD EPYC, Intel Xeon)."]}